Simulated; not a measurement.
{"formula": "LiAgAt2", "space_group": "P3m1", "property": "electric field gradients and quadrupole couplings", "method": {"name": "r²SCAN+rVV10", "program": "dft", "known_error": "In our tests on 74 crystals, 83 quadrupole couplings of various elements lay typically 10% from the measured ones, and within 25% four times in five, though small ones can be far off."}, "notes": ["The gradients are for atoms at rest. Vzz is the tensor's principal value of largest size. A coupling is the size of eQVzz/h, for the isotope's tabulated quadrupole moment Q (Stone, IAEA, INDC(NDS)-0833, 2021). A site's number counts its element's sites in the structure's order.", "Spin–orbit coupling is left out, which can move the gradients at and beside At. In our tests it moved some heavy elements' by next to nothing, and Bi's in Bi₂Se₃ by over half.", "We haven't compared a gradient at At1 and At2 with measurement, so the known error doesn't cover it.", "The remaining notes are on the crystal's structure and ground state.", "Nearly all the compounds of At from which the hull is built are copies of like elements' compounds, so a missing competing phase is likelier than usual.", "Spin–orbit coupling, left out unless a result names it, is strong in At. In our r²SCAN tests it raised four astatides' formation energies by 0.2 eV per At atom, lowered KAtF₄'s by as much, and narrowed the astatides' gaps by up to 0.9 eV.", "The gap in r²SCAN+rVV10 is typically 20 to 30% too narrow, by our tests.", "With spin–orbit coupling a gap in r²SCAN+rVV10 is usually too narrow, so it needn't be nearer the real one than the gap without."], "values": {"sites": {"Li": {"Vzz_1e21_V_per_m2": 0.011, "asymmetry": 0.0, "Vzz_axis": "along c (towards a neighbouring At)", "isotope": "7Li", "quadrupole_coupling_size_MHz": 0.01, "highest_NQR_line_MHz": 0.005}, "Ag": {"Vzz_1e21_V_per_m2": -0.48, "asymmetry": 0.0}, "At1": {"Vzz_1e21_V_per_m2": -20.2, "asymmetry": 0.0}, "At2": {"Vzz_1e21_V_per_m2": 22.6, "asymmetry": 0.0}}}, "structure": {"cell": {"a": 4.705, "c": 7.609}, "sites": [["Li", "1a", 0, 0, 0], ["Ag", "1b", "1/3", "2/3", 0.4891], ["At", "1a", 0, 0, 0.6249], ["At", "1b", "1/3", "2/3", 0.1079]], "relaxed_in": "r²SCAN+rVV10", "starting_structure": "a guess, made by putting other elements into another crystal's structure, with its cell estimated from like compounds, by learned potentials and a fit to DFT's volumes"}, "ground_state": {"method": "r²SCAN+rVV10", "program": "dft", "energy_above_hull_meV_per_atom": 40, "magnetic_order": "none"}, "run_times": {"this_property": ["r²SCAN+rVV10 single point with electric field gradients (4 atoms, 320 k-points): 17 s on 4 vCPUs (Intel Xeon)."]}}